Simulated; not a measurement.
{"formula": "Ni2Si(P2O7)2", "space_group": "C2/c", "property": "effective masses", "method": {"name": "r²SCAN+U without spin–orbit coupling or phonons, as the bare bands' conductivity masses, averaged over each edge's carriers at 300 K", "program": "The DFT code and BoltzTraP2 26.3.1"}, "notes": ["A carrier's mass is the harmonic mean over directions.", "The distance to the next band is the least at one k-point, among the states within 0.1 eV of the edge.", "The moments are held in their order, which a real crystal may have lost at 300 K. Another order, even of nearly the same energy, can halve or double a heavy mass.", "Values are capped at 50 mₑ. A heavier mass is only rough, and the interpolation's noise can make it far too light.", "These masses can depend strongly on the U, and with the same U two codes differed by a quarter in one of our tests. Real carriers in such a crystal may hop as small polarons, which are left out.", "Coordinates of k are in the reciprocal axes of the conventional cell.", "The remaining notes are on the crystal's structure and ground state.", "In our tests on oxides of divalent Mn or Ni, the gap in r²SCAN with a U was mostly too narrow, by up to 1.8 eV.", "r²SCAN+U can choose the wrong magnetic order, or give one to a crystal that really has none."], "caution": "Some of these results are doubtful; see the notes after them.", "values": {"electron_mass_mₑ": "over 50", "electron_masses_by_direction_mₑ": {"along b": "over 50", "along c": "over 50", "normal to the bc plane": "over 50"}, "electron_density_of_states_mass_mₑ": 25, "effective_density_of_conduction_states_at_300_K_per_cm3": 3.1e+21, "conduction_bottom_at": "zone-boundary point k = (0.5, 0.5, −0.5)", "distance_to_the_next_conduction_band_of_its_spin_eV": 0.03, "hole_mass_mₑ": 8.8, "hole_masses_by_direction_mₑ": {"along b": 4.2, "along a": 10, "normal to the ab plane": "over 50"}, "hole_density_of_states_mass_mₑ": 9.4, "effective_density_of_valence_states_at_300_K_per_cm3": 7.3e+20, "valence_top_at": "zone-boundary point k = (0.5, 0.5, −0.5)", "distance_to_the_next_valence_band_of_its_spin_eV": 0.03}, "structure": {"cell": {"a": 16.93, "b": 4.91, "c": 12.22, "beta": 103.63}, "sites": [["Ni", "8f", 0.2476, 0.1498, 0.129], ["Si", "4e", 0, 0.8385, 0.25], ["P", "8f", 0.1267, 0.3683, 0.6365], ["P", "8f", 0.1365, 0.1663, 0.4158], ["O", "8f", 0.0456, 0.353, 0.6776], ["O", "8f", 0.0642, 0.0299, 0.3318], ["O", "8f", 0.0955, 0.2172, 0.5186], ["O", "8f", 0.1442, 0.3404, 0.1201], ["O", "8f", 0.1544, 0.4305, 0.3678], ["O", "8f", 0.1946, 0.1968, 0.7073], ["O", "8f", 0.2056, 0.0318, 0.9553]], "relaxed_in": "r²SCAN+U (U = 2.4 eV on Ni)", "starting_structure": "a measured one from the Crystallography Open Database"}, "ground_state": {"method": "r²SCAN+U", "program": "dft", "energy_above_hull_meV_per_atom": 0, "magnetic_order": "antiferromagnetic"}, "notes_on_the_results": {"notes": ["The conduction band comes within 0.02 eV of its bottom at the zone-boundary point k = (0.5, 0.5, −0.5) too.", "Electrons, whose edge lies at the zone-boundary point k = (0.5, 0.5, −0.5): 260 mₑ along b, 560 along c and 1900 normal to the bc plane, with a harmonic mean of 490. Their band comes within 0.02 eV of that edge at the zone-boundary point k = (0.5, 0.5, −0.5), where the gap counts as direct. Their density-of-states mass, with all bands and valleys, is 24.9 mₑ. At the edge's own wavevector, the next band of its spin lies 0.05 eV higher. Among the states within 0.1 eV of the edge, that vertical distance falls to about 0.03 eV.", "Holes, whose edge lies at the zone-boundary point k = (0.5, 0.5, −0.5): 4.22 mₑ along b, 10.2 along a and 170 normal to the ab plane, with a harmonic mean of 8.81. Their density-of-states mass, with all bands and valleys, is 9.44 mₑ. At the edge's own wavevector, the next band of its spin lies 0.03 eV lower. Among the states within 0.1 eV of the edge, that vertical distance is no smaller."], "on_the_method": {"known_error": "We have no test on magnets or on bands as narrow as its electrons' and holes', whose masses depend strongly on the functional and the U, and whose real carriers often hop as small polarons."}}, "run_times": {"this_property": ["r²SCAN+U single point with band energies, 7 runs (42 atoms, 96 k-points, spin-polarised): from 59 s (bands at 1 k-point) to 3.2 min (bands at 288 k-points) on 16 vCPUs (AMD EPYC), summing to 15 min.", "BoltzTraP2, band interpolation and Boltzmann transport (42 atoms, 20 bands, 317 irreducible k-points): 5 s on 4 vCPUs (AMD EPYC).", "Together these used 4.0 vCPU-hours."]}}